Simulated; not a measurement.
{"formula": "Cu2ZrTe3", "space_group": "C2/m", "property": "Seebeck coefficient against doping and temperature", "of": {"carriers": "holes"}, "method": {"name": "Boltzmann equation at a constant relaxation time, on r²SCAN's bands with spin–orbit coupling and without rVV10", "program": "The DFT code and BoltzTraP2 26.3.1", "known_error": "In our tests on six undoped semimetals at 300 K, it had the wrong sign in four, and missed the measured coefficients by 9 to 177 μV/K. In later tests with the DFT code on ScAs and WSi₂, whose bands overlap by over 1 eV, it had the right signs, and missed their small coefficients by up to 7 μV/K. In our tests on 18 doped crystals with gaps under 1 eV in r²SCAN, it missed 76 measured coefficients by 24 μV/K in the median, and nine in ten by under 100. Our checks add no k-points between the lines that a note describes, so a value can occasionally be off by several times what they show, above all where many bands cross near an edge, as in a supercell."}, "notes": ["Each mass is that of one parabolic band with as many holes and the same conductivity or Seebeck coefficient. Those are of the holes alone, and count the undoped crystal's own among them.", "The values without an axis are for grains of all orientations side by side. In so low a symmetry the axes are the conductivity's principal ones, which are found anew at each doping and temperature.", "While one sign of carrier conducts, the coefficient depends on how the relaxation time changes with energy, and not on its length. The second set of values has scattering in proportion to the density of states, which in doped crystals missed measurements by more, nearly always falling short, and sometimes had the wrong sign. Among undoped semimetals it had the measured sign in CoSi, NbP, NbAs, TaAs and ScAs, but on r²SCAN's bands not in Fe₂VAl.", "Doping only moves the Fermi level in the static crystal's bands, which is crude at 10²¹ per cm³. Phonon drag and polarons are left out, and whether the crystal can be so doped or so heated isn't calculated.", "The remaining notes are on the crystal's structure and ground state.", "r²SCAN+rVV10 puts Cu's and Ag's filled d levels too high, so such a compound's gap is typically 0.6 to 1.1 eV too narrow, and can close."], "caution": "Some of these results are doubtful; see the notes after them.", "structure": {"cell": {"a": 20.375, "b": 4.062, "c": 7.289, "beta": 98.83}, "sites": [["Cu", "4i", 0.0487, 0, 0.1482], ["Cu", "4i", 0.2857, 0, 0.576], ["Zr", "4i", 0.3539, 0, 0.9493], ["Te", "4i", 0.079, 0, 0.8171], ["Te", "4i", 0.2499, 0, 0.2204], ["Te", "4i", 0.4154, 0, 0.6372]], "relaxed_in": "r²SCAN+rVV10", "starting_structure": "a calculated one from the Materials Project"}, "values": {"net_doping_per_cm3": [1e+18, 1e+19, 1e+20, 1e+21], "seebeck_coefficient_microvolt_per_K": {"300 K": [-4, 9, 54, 28], "600 K": [-7, 1, 58, 51], "900 K": [-10, -5, 38, 73]}, "seebeck_coefficient_with_scattering_by_density_of_states_microvolt_per_K": {"300 K": [64, 64, 20, -3], "600 K": [42, 43, 33, -22], "900 K": [26, 26, 25, -24]}, "seebeck_coefficient_by_axis_microvolt_per_K": {"best conducting": {"300 K": [-10, 3, 53, 23], "600 K": [-19, -10, 49, 48], "900 K": [-26, -21, 21, 72]}, "second": {"300 K": [27, 52, 60, 39], "600 K": [9, 27, 90, 61], "900 K": [13, 21, 80, 79]}, "third": {"300 K": [2, -2, 55, 31], "600 K": [41, 37, 68, 49], "900 K": [52, 54, 74, 67]}}, "conductivity_over_relaxation_time_1e18_per_ohm_m_s": {"300 K": [4.0, 4.0, 7.4, 29], "600 K": [6.8, 6.8, 8.3, 29], "900 K": [9.8, 9.8, 10, 28]}, "conductivity_over_relaxation_time_by_axis_1e18_per_ohm_m_s": {"best conducting": {"300 K": [8.8, 8.9, 16, 48], "600 K": [15, 15, 18, 49], "900 K": [21, 21, 22, 49]}, "second": {"300 K": [1.7, 1.7, 3.8, 21], "600 K": [2.9, 3.0, 4.2, 20], "900 K": [4.5, 4.5, 5.1, 18]}, "third": {"300 K": [1.5, 1.5, 2.7, 19], "600 K": [2.6, 2.6, 3.2, 18], "900 K": [3.7, 3.8, 4.4, 16]}}, "undoped_seebeck_coefficient_microvolt_per_K": {"300 K": -5, "600 K": -8, "900 K": -10}, "undoped_seebeck_coefficient_with_scattering_by_density_of_states_microvolt_per_K": {"300 K": 64, "600 K": 42, "900 K": 26}, "undoped_seebeck_coefficient_by_axis_microvolt_per_K": {"best conducting": {"300 K": -12, "600 K": -19, "900 K": -26}, "second": {"300 K": 22, "600 K": 7, "900 K": 12}, "third": {"300 K": 5, "600 K": 41, "900 K": 52}}, "undoped_conductivity_over_relaxation_time_1e18_per_ohm_m_s": {"300 K": 4.0, "600 K": 6.8, "900 K": 9.8}, "undoped_conductivity_over_relaxation_time_by_axis_1e18_per_ohm_m_s": {"best conducting": {"300 K": 8.9, "600 K": 15, "900 K": 21}, "second": {"300 K": 1.6, "600 K": 2.9, "900 K": 4.5}, "third": {"300 K": 1.5, "600 K": 2.5, "900 K": 3.7}}, "undoped_carriers_of_each_sign_per_cm3": {"300 K": 3.1e+19, "600 K": 5.9e+19, "900 K": 1e+20}, "fermi_level_below_the_valence_band_top_eV": {"300 K": [0.08, 0.08, 0.17, 0.48], "600 K": [0.09, 0.1, 0.16, 0.46], "900 K": [0.1, 0.11, 0.16, 0.44]}, "conductivity_mass_in_electron_masses": {"300 K": [0.33, 0.34, 0.39, 0.96], "600 K": [0.4, 0.4, 0.45, 0.98], "900 K": [0.5, 0.51, 0.55, 1.0]}, "seebeck_mass_in_electron_masses": {"300 K": [0.42, 0.42, 0.43, 0.95], "600 K": [0.44, 0.44, 0.45, 0.86], "900 K": [0.49, 0.49, 0.5, 0.86]}, "highest_power_factor_over_relaxation_time_1e10_W_per_m_K2_s": {"300 K": 2.4, "600 K": 7.5, "900 K": 15}, "doping_at_that_power_factor_per_cm3": {"300 K": 9e+20, "600 K": 1e+21, "900 K": 1e+21}, "seebeck_coefficient_at_that_power_factor_microvolt_per_K": {"300 K": 29, "600 K": 51, "900 K": 73}, "overlap_of_these_bands_eV": 0.07}, "ground_state": {"method": "r²SCAN+rVV10", "program": "dft", "energy_above_hull_meV_per_atom": 0, "magnetic_order": "none"}, "notes_on_the_results": {"notes": ["The undoped crystal's own electrons and holes change the coefficient by 10 μV/K or more up to 10¹⁹ per cm³ at 300 K, up to 10²⁰ at 600 K and up to 10²⁰ at 900 K, and the second set's often at heavier doping and lower temperature too. Those values, of which some even have their sign reversed, hang on the overlap, and on giving electrons and holes the same relaxation time. r²SCAN can close a real gap. HSE06 gives these bands a gap of 0.19 eV.", "The bands have an overlap of 0.07 eV, against a gap or overlap of under 0.05 eV without spin–orbit coupling. A narrow gap or an overlap can change much with the method, and these results with it.", "Within 0.3 eV of their top, the valence bands have maxima at Γ (one valley).", "The sums count the calculated bands' states within 1.2 eV of the band edges, with BoltzTraP2's limit on the Fermi function's argument (fd._FD_XMAX) set to 60. For the second set, our script finds the mean squared velocity at each energy in bins of 0.005 meV, on up to eight randomly shifted k-meshes.", "BoltzTraP2 interpolated the bands from 1,131 k-points that symmetry leaves distinct, and misses further points near the edges by about 1 meV. The crystal's lattice planes lie up to 10.1 Å apart, so each k-point near a band edge was put on a line of 12 across the zone, at right angles to those planes. As a check, the sums were repeated with lines of half as many, and with a Fourier series that is smoother from one line to the next, and on a coarser mesh of the interpolated bands, each time with other random shifts. That changes the given tables of Seebeck coefficients and conductivities by 1% or less, with a coefficient's size taken as at least 86 μV/K and at most 500.", "If the real crystal has a gap, even HSE06 may leave it too narrow or closed, since the structure was relaxed without one, which can move the bonds that set it.", "The undoped values hang on the overlap, and the coefficient above all on the assumption that electrons and holes have the same relaxation time. At 300, 600 and 900 K the two sets disagree even in its sign, so the bands alone don't settle it.", "The highest power factor is sought among the dopings of 10¹⁷ to 10²¹ per cm³ that give the coefficient the carriers' own sign, and leave the Fermi level within 0.5 eV of the overlap. At 600 and 900 K it is still rising at one of those limits. At 300, 600 and 900 K its coefficient is under 100 μV/K in size, so the carriers' own conduction of heat would leave a poor thermoelectric."]}, "run_times": {"this_property": ["r²SCAN single point (12 atoms, 36 k-points): 10 s on 4 vCPUs (AMD EPYC).", "r²SCAN single point (12 atoms, 360 k-points): 16 s on 16 vCPUs (AMD EPYC).", "r²SCAN single point with band energies, 3 runs (12 atoms, 160 k-points): from 10 s (bands at 21 k-points) to 22 s (bands at 233 k-points) on 16 vCPUs (AMD EPYC), summing to 43 s.", "r²SCAN+SOC single point with band energies, 6 runs (12 atoms, 200 k-points): from 58 s (bands at 40 k-points) to 80 s (bands at 112 k-points) on 16 vCPUs (AMD EPYC), summing to 7.5 min.", "r²SCAN+SOC single point with band energies, 3 runs (12 atoms, 200 k-points): from 3.3 min (bands at 184 k-points) to 11 min (bands at 183 k-points) on 16 vCPUs (Intel Xeon), summing to 18 min.", "BoltzTraP2, band interpolation and Boltzmann transport, 4 runs (12 atoms, 10 bands): from 27 s to 90 s (both of those: 1,131 irreducible k-points) on 4 vCPUs (AMD EPYC), summing to 3.6 min.", "BoltzTraP2, band interpolation and search for valleys (12 atoms, 10 bands, 587 irreducible k-points): 23 s on 4 vCPUs (AMD EPYC).", "Together these used 7.3 vCPU-hours."]}}